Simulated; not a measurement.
{"formula": "GdRu2", "space_group": "Fd-3m", "property": "plasma frequency and Fermi velocity", "method": {"name": "r²SCAN", "program": "The DFT code and BoltzTraP2 26.3.1", "known_error": "In our tests on 28 metals, its plasma frequencies missed the measured ones by 13% in the median and were mostly too high, most of all in the magnets Fe and FeSn, at 1.7 and 2.6 times the measured."}, "notes": ["BoltzTraP2 interpolated the bands from 72 irreducible k-points. The sums over the Fermi surface are at 300 K, without spin–orbit coupling. The plasma frequency is Drude's, unscreened. All electrons are taken to have one mean free path λ, which isn't calculated. Correlations that make electrons heavier are left out.", "These are the figures of the magnetic order that is given, and can change much with that order.", "The remaining notes are on the crystal's structure and ground state.", "r²SCAN can give a metal moments that are too large, or that the real one lacks, and can choose the wrong order."], "caution": "The crystal's structure or ground state is in some doubt; see the notes after the results.", "structure": {"origin_choice": 2, "cell": {"a": 7.582}, "sites": [["Gd", "8a", 0.125, 0.125, 0.125], ["Ru", "16d", 0.5, 0.5, 0.5]], "relaxed_in": "r²SCAN", "starting_structure": "a calculated one from the Materials Project"}, "values": {"plasma_frequency_eV": 4.86, "rms_fermi_velocity_1e5_m_per_s": 4.06, "resistivity_times_mean_free_path_1e-16_ohm_m2": 9.18, "spin_polarisation_of_current_percent": -4}, "ground_state": {"method": "r²SCAN", "program": "dft", "energy_above_hull_meV_per_atom": 0, "magnetic_order": "ferrimagnetic"}, "notes_on_the_results": {"notes": ["The mean plasma frequency is 3.36 eV for the majority spin and 3.51 eV for the minority spin, which add in squares. In these sums the two spins have 0.73 and 0.26 states per eV and atom, with root-mean-square velocities of 3.28 and 5.71 × 10⁵ m/s. With one relaxation time, the current's spin polarisation is 4%, in favour of the minority spin.", "The remaining notes are on the crystal's structure and ground state.", "The ground state leaves out spin–orbit coupling, which is strong on Ru, and can change or remove the moments, and with them the order and any gap."]}, "run_times": {"this_property": ["r²SCAN single point with band energies, 2 runs (6 atoms, 9×9×9 k-mesh, spin-polarised): 25 s (bands at 35 k-points) and 30 s (bands at 72 k-points) on 4 vCPUs (AMD EPYC).", "r²SCAN single point with band energies (6 atoms, 9×9×9 k-mesh, bands at 320 k-points, spin-polarised): 15 s on 16 vCPUs (AMD EPYC).", "BoltzTraP2, band interpolation and Boltzmann transport, 2 runs (6 atoms, 12 bands): 13 s (72 irreducible k-points) and 14 s (35 irreducible k-points) on 4 vCPUs (Intel Xeon).", "Together these used 9.5 vCPU-minutes."]}}